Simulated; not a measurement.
{"formula": "HfNiP", "space_group": "P-6m2", "property": "plasma frequency and Fermi velocity", "method": {"name": "r²SCAN", "program": "The DFT code and BoltzTraP2 26.3.1", "known_error": "In our tests on 28 metals, its plasma frequencies missed the measured ones by 13% in the median and were mostly too high, most of all in the magnets Fe and FeSn, at 1.7 and 2.6 times the measured."}, "notes": ["BoltzTraP2 interpolated the bands from 360 irreducible k-points. The sums over the Fermi surface are at 300 K, without spin–orbit coupling. The plasma frequency is Drude's, unscreened. All electrons are taken to have one mean free path λ, which isn't calculated. Correlations that make electrons heavier are left out."], "structure": {"cell": {"a": 3.723, "c": 3.583}, "sites": [["Hf", "1a", 0, 0, 0], ["Ni", "1d", "1/3", "2/3", 0.5], ["P", "1f", "2/3", "1/3", 0.5]], "relaxed_in": "r²SCAN", "starting_structure": "a calculated one from the Alexandria database"}, "values": {"plasma_frequency_eV": 4.66, "rms_fermi_velocity_1e5_m_per_s": 4.69, "resistivity_times_mean_free_path_1e-16_ohm_m2": 11.3, "lowest_plasma_frequency_eV": 4.58, "highest_plasma_frequency_eV": 4.82, "resistivity_times_mean_free_path_along_best_axis_1e-16_ohm_m2": 9.85, "resistivity_times_mean_free_path_along_worst_axis_1e-16_ohm_m2": 12.1}, "ground_state": {"method": "r²SCAN", "program": "dft", "energy_above_hull_meV_per_atom": 0, "magnetic_order": "none"}, "notes_on_the_results": {"notes": ["The plasma frequency is 4.58 eV in the ab plane and 4.82 along c, with a root mean square of 4.66. On their own k-mesh, these sums have 0.54 states per eV and atom at the Fermi level.", "The resistivity times λ is 12.1 × 10⁻¹⁶ Ω m² in the ab plane and 9.85 along c, with a harmonic mean of 11.3."]}, "run_times": {"this_property": ["r²SCAN single point with band energies, 3 runs (3 atoms, 11×11×11 k-mesh): from 7 s (bands at 140 k-points) to 10 s (bands at 320 k-points) on 4 vCPUs (AMD EPYC), summing to 25 s.", "BoltzTraP2, band interpolation and Boltzmann transport, 2 runs (3 atoms, 3 bands): 8 s (140 irreducible k-points) and 8 s (360 irreducible k-points) on 4 vCPUs (Intel Xeon).", "Together these used 2.7 vCPU-minutes."]}}